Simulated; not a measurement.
{"formula": "Na2Ni(SeO4)2·2H2O", "space_group": "P-1", "property": "orbital make-up of the electronic states", "method": {"name": "r²SCAN+U (U = 2.4 eV on Ni), with Löwdin's projections of the states", "program": "our DFT code", "known_error": "In our tests on eleven compounds of Cr to Ni, VASP's U, which acts on other orbitals than our DFT code's, gave the d states 1 to 9 points more of the valence edge, in one made the lowest empty state another band's, and moved the d states' centre up by up to 0.4 eV and the anion's p down by up to 0.6 in the five where those were compared, while another choice of orbitals often changes a share by 10 to 60% of itself."}, "notes": ["Our DFT code projects the states on free atoms' orbitals, made orthogonal by Löwdin's method, and our own script averages over energy, so counts and shares are approximate.", "A shell's centre is the mean energy of the middle 80% of its filled states, over all its element's atoms, and its marks are the means around their 10% and 90% points. Its count includes its share of the bonds, so a formally empty shell has one too.", "What a shell has below the lowest energy that is counted, as in the 2s bands of N, O and F, is left out, so its count can be short.", "Energies are from the valence-band top, and states are counted down to −12 eV. A shell may have gaps between its marks, so its centre is a mean and needn't be a level. Weight in a distant band can pull a mark far out, and the centre too.", "The U lowers the filled states of the shell that it acts on and raises the empty ones, so these figures depend on its size.", "The shares of the highest filled and the lowest empty state are means over any states that are degenerate with them. Those within 0.3 eV can differ, since a flatter band nearby can outweigh that state.", "These states are calculated without spin–orbit coupling, which would split Se 4p.", "The remaining notes are on the crystal's structure and ground state.", "In our tests on oxides of divalent Mn or Ni, the gap in r²SCAN with a U was mostly too narrow, by up to 1.8 eV.", "r²SCAN+U can choose the wrong magnetic order, or give one to a crystal that really has none."], "caution": "Some of these results are doubtful; see the notes after them.", "structure": {"cell": {"a": 5.49, "b": 5.918, "c": 7.148, "alpha": 108.65, "beta": 98.62, "gamma": 107.43}, "sites": [["Na", "2i", 0.3408, 0.7164, 0.2499], ["Ni", "1a", 0, 0, 0], ["H", "2i", 0.0835, 0.1523, 0.7053], ["H", "2i", 0.1385, 0.1245, 0.3886], ["Se", "2i", 0.3313, 0.669, 0.761], ["O", "2i", 0.0704, 0.9602, 0.2699], ["O", "2i", 0.0819, 0.6661, 0.8685], ["O", "2i", 0.2849, 0.367, 0.6285], ["O", "2i", 0.3504, 0.834, 0.617], ["O", "2i", 0.3956, 0.226, 0.0494]], "relaxed_in": "r²SCAN+U (U = 2.4 eV on Ni)", "starting_structure": "a measured one from the Crystallography Open Database"}, "values": {"filled_shells": {"Ni 3d": {"electrons_per_atom": 8.2, "centre_eV": -1.94, "lower_mark_eV": -4.6, "upper_mark_eV": -0.3}, "H 1s": {"electrons_per_atom": 0.4, "centre_eV": -7.08, "lower_mark_eV": -8.2, "upper_mark_eV": -4.1}, "Se 4p": {"electrons_per_atom": 1.4, "centre_eV": -5.36, "lower_mark_eV": -6.2, "upper_mark_eV": -3.3}, "O 2p": {"electrons_per_atom": 5.0, "centre_eV": -2.62, "lower_mark_eV": -6.5, "upper_mark_eV": -0.5}}, "shares_within_0.3_eV_of_the_valence_band_top_percent": {"O 2p": 73, "Ni 3d": 25, "the rest": 2}, "shares_within_0.3_eV_of_the_conduction_band_bottom_percent": {"O 2p": 26, "Ni 3d": 11, "H 1s": 2, "the rest": 60}, "shares_of_the_highest_filled_state_percent": {"O 2p": 73, "Ni 3d": 24, "the rest": 2}, "shares_of_the_lowest_empty_state_percent": {"O 2p": 24, "Ni 3d": 4, "H 1s": 3, "the rest": 69}}, "ground_state": {"method": "r²SCAN+U", "program": "our DFT code", "energy_above_hull_meV_per_atom": 0, "magnetic_order": "antiferromagnetic"}, "notes_on_the_results": {"notes": ["The rest of the states lies in shells that aren't named, such as most elements' outer s, or in no orbital, as between the atoms. At the conduction-band bottom it is so large that the named shells are a poor description. Most metals' empty p shells aren't projected on, so their neighbours' counts and shares take in part of that weight."]}, "run_times": {"this_property": ["Our DFT code, r²SCAN+U single point with density of states (38 atoms, 60 k-points, 480-point k-mesh for the density of states, spin-polarised): 3.7 min on 16 vCPUs (AMD EPYC)."]}}